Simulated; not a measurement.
{"formula": "Sb2S3", "space_group": "P-1", "property": "doping limits", "method": {"name": "r²SCAN+rVV10 supercells of the charged native defects, at one k-point, corrected for their size, and set against HSE06's band edges", "program": "VASP 6.6.1, with our DFT code for the band edges and the permittivity, and pydefect 0.10.1 for the correction", "known_error": "Where two crystals' limits differed by 0.75 eV or more, the one with the lower value had reached the higher measured carrier density in 26 of 26 p-type pairs, mostly against three oxides, and 36 of 47 n-type ones, and in wide gaps the limits can be too hopeful by 0.7 eV or more."}, "notes": ["A limit is the Fermi level at which the first of these native defects costs nothing, and says nothing of whether a dopant dissolves or is shallow.", "The remaining notes are on the crystal's structure and ground state.", "The gap in r²SCAN+rVV10 is typically 20 to 30% too narrow, by our tests."], "caution": "The crystal's structure or ground state is in some doubt; see the notes after the results.", "values": {"host_band_gap_eV": 2.44, "p_type_limit_above_valence_band_eV": null, "n_type_limit_below_conduction_band_eV": null, "growth_for_these_limits": "the best for each doping"}, "structure": {"cell": {"a": 6.211, "b": 8.804, "c": 10.501, "alpha": 100.19, "beta": 97.85, "gamma": 89.09}, "sites": [["Sb", "2i", 0.0624, 0.1378, 0.1507], ["Sb", "2i", 0.1632, 0.8184, 0.3454], ["Sb", "2i", 0.42, 0.6965, 0.6632], ["Sb", "2i", 0.3882, 0.3664, 0.8343], ["S", "2i", 0.0593, 0.0904, 0.3766], ["S", "2i", 0.0383, 0.27, 0.8752], ["S", "2i", 0.2321, 0.394, 0.2366], ["S", "2i", 0.2777, 0.4308, 0.6141], ["S", "2i", 0.3106, 0.7678, 0.8841], ["S", "2i", 0.4879, 0.892, 0.2608]], "relaxed_in": "r²SCAN+rVV10", "starting_structure": "a guess, made by putting other elements into another crystal's structure, and relaxing or resizing it with learned potentials"}, "ground_state": {"method": "r²SCAN+rVV10", "program": "our DFT code", "energy_above_hull_meV_per_atom": 39, "magnetic_order": "none"}, "notes_on_the_results": {"notes": ["The limits are from vacancies of Sb and S; interstitial Sb and S; the antisites S on Sb and Sb on S. Of the sites of Sb and S, only three each were calculated. Net charges are in brackets, with any spin. With its electrons paired, each is taken at its usual charges. Unpaired electrons are tried where one of those states has a level for them. A listed state needn't be the defect's stable one anywhere in the gap, and at a high charge may include carriers that the host traps beside it. The supercell has 60 atoms, and its images lie 10.9 Å apart. There, at one mean-value k-point, away from Γ, VASP relaxed 30 defect structures with PBEsol, and then, with r²SCAN+rVV10, each defect's best at each charge that it held. A relaxation stops, often at its first step in the second functional, once it is predicted to gain under 4 meV more in the first or 8 meV in the second, and that gain is counted. One that runs out of steps may have up to 50 meV left. The size correction (after Kumagai and Oba) uses a static permittivity of 8.0 to 12.2 by axis.", "Aligned by the mean electrostatic potential, HSE06's valence-band top lies 0.32 eV below r²SCAN+rVV10's, and its conduction-band bottom 0.18 eV above r²SCAN+rVV10's, whose gap is 1.94 eV with the supercell's settings. These values leave out spin–orbit coupling, which narrows the ground state's gap by 0.03 eV. HSE06 can make a gap this wide too narrow, and both limits too hopeful. In our tests the limits were up to 0.7 eV too hopeful in main-group oxides and nitrides, and the gaps fell shortest in salts, while those of titanates and a tantalate were about right. The chemical potentials are bounded by the crystal's competing phases, calculated in our DFT code with r²SCAN+rVV10 at 0 K. Any lower form of its own formula is ignored.", "p-type limit: not settled, since the whole cell rearranged around one form of the S vacancy (2+), interstitial Sb (5+) and one form of interstitial Sb (3+), which might pin first. The structures that did settle put it at 0.10 eV or more, counted from the valence-band top into the gap. With the Fermi level at that value, interstitial Sb (3+) costs nothing. This is with chemical potentials, counted from the elements at 0 K, of −0.47 eV for Sb and −0.15 eV for S, in equilibrium with solid SbS₂ (structure by analogy). The limit depends on how stable solid SbS₂ really is, for which only a predicted structure was used.", "In that growth, with the Fermi level at the valence-band top, the formation energies, in the order in which the donors would pin it, are −0.31 eV for interstitial Sb (3+), −0.10 eV for interstitial Sb (2+, spin 1/2), −0.05 eV for the S vacancy (2+) and 0.48 eV for S on Sb (+). Interstitial Sb (3+) has 4 S at 2.51 to 2.91 Å and 1 Sb at 3.03 Å.", "n-type limit: not settled, since the whole cell rearranged around one form of the Sb vacancy (3−), which might pin first. The structures that did settle put it at 0.23 eV or more, counted from the conduction-band bottom into the gap. With the Fermi level at that value, the Sb vacancy (3−) costs nothing. This is with chemical potentials, counted from the elements at 0 K, of 0.00 eV for Sb and −0.47 eV for S, in equilibrium with elemental Sb.", "In that growth, with the Fermi level at the conduction-band bottom, the formation energies, in the order in which the acceptors would pin it, are −0.70 eV for the Sb vacancy (3−), −0.10 eV for Sb on S (−), −0.02 eV for the S vacancy (2−), 0.04 eV for interstitial S (2−), 0.56 eV for the Sb vacancy (2−, spin 1/2), 0.85 eV for the S vacancy (−, spin 1/2) and 0.99 eV for interstitial S (−, spin 1/2). Around the Sb vacancy (3−), its 3 nearest S (at first 2.45 to 2.48 Å away) move by up to 0.5 Å outwards.", "The remaining notes are on the crystal's structure and ground state.", "The crystal lies 39 meV per atom above another structure of this formula, one from the Materials Project in space group Pnma, whose strongest bonds, judged by their lengths, form chains."]}, "run_times": {"this_property": ["Our DFT code, r²SCAN single point (20 atoms, 24 k-points): 18 s on 4 vCPUs (AMD EPYC).", "Our DFT code, r²SCAN single point (20 atoms, 72 k-points): 14 s on 16 vCPUs (AMD EPYC).", "Our DFT code, r²SCAN single point with band energies, 3 runs (20 atoms, 24 k-points): from 9 s (bands at 15 k-points) to 14 s (bands at 45 k-points) on 16 vCPUs (AMD EPYC), summing to 36 s.", "Our DFT code, HSE06 single point with band energies (20 atoms, 24 k-points, bands at 4 k-points): 4.2 min on 32 vCPUs (AMD EPYC).", "Our DFT code, r²SCAN single point with band energies (20 atoms, 40 k-points, bands at 4 k-points): 11 s on 16 vCPUs (AMD EPYC).", "Our DFT code, r²SCAN DFPT Γ-point phonons, permittivity and Born charges with their ground state (20 atoms, 36 k-points, further k-points of its own for the field's response): 2.2 min on 16 vCPUs (AMD EPYC).", "pydefect, finite-size charge corrections, 41 runs: 2 to 3 s each on 4 vCPUs, summing to 1.8 min.", "Our DFT code, r²SCAN DFPT permittivity and Born charges with their ground state (20 atoms, 36 k-points, further k-points of its own for the field's response): 57 s on 16 vCPUs (AMD EPYC).", "Our DFT code, RPA@r²SCAN dielectric matrix at one q-point with its ground state (20 atoms, 2 k-points, 2,336 empty bands, 100 eV screening cutoff): 2.2 min on 16 vCPUs (AMD EPYC).", "Our DFT code, DD-RSH-CAM single point (20 atoms, 24 k-points): 3.8 min on 32 vCPUs (AMD EPYC).", "Our DFT code, DD-RSH-CAM's screened stand-in single point with band energies (20 atoms, 24 k-points, bands at 4 k-points): 5.1 min on 32 vCPUs (AMD EPYC).", "Its runs, timed or not, include those on the perfect crystal, and any on an element, but not those behind its hull of competing phases."]}}